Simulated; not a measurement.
{"formula": "MnGeO3", "space_group": "Pbca", "property": "relaxed structure and ground state", "method": {"name": "PBE", "program": "dft", "in_general": "The crystal is relaxed with density functional theory in a plane-wave PAW code, using PBE, a GGA functional, with spin. DFT starts from a learned potential's guess (PET-MAD or PET-OMat) where that lies near the starting structure, and from the starting structure too where the guess goes far. A few collinear magnetic orders are tried wherever a moment survives, and the relaxation keeps the starting symmetry unless such an order lowers it. All this is at 0 K, for perfectly ordered crystals, without zero-point energy, spin–orbit coupling, a Hubbard U or long-range dispersion forces."}, "structure": {"cell": {"a": 5.533, "b": 19.491, "c": 9.422}, "sites": [["Mn", "8c", 0.1284, 0.1233, 0.1479], ["Mn", "8c", 0.1391, 0.1228, 0.5058], ["Ge", "8c", 0.056, 0.7284, 0.659], ["Ge", "8c", 0.2036, 0.0278, 0.8353], ["O", "8c", 0.0418, 0.6809, 0.1631], ["O", "8c", 0.0602, 0.6883, 0.4922], ["O", "8c", 0.1101, 0.5547, 0.6854], ["O", "8c", 0.1801, 0.5699, 0.9843], ["O", "8c", 0.1581, 0.193, 0.7188], ["O", "8c", 0.2018, 0.5635, 0.3371]], "relaxed_in": "PBE", "starting_structure": "a calculated one from the Materials Project", "before_relaxation": {"space_group": "Pbca", "cell": {"a": 5.474, "b": 19.251, "c": 9.21}, "sites": [["Mn", "8c", 0.1404, 0.1235, 0.1537], ["Mn", "8c", 0.1486, 0.1225, 0.5171], ["Ge", "8c", 0.0368, 0.7293, 0.6567], ["Ge", "8c", 0.1989, 0.0273, 0.8374], ["O", "8c", 0.0247, 0.6803, 0.16], ["O", "8c", 0.0458, 0.6894, 0.4887], ["O", "8c", 0.1146, 0.555, 0.6852], ["O", "8c", 0.1773, 0.5692, 0.9854], ["O", "8c", 0.1793, 0.1936, 0.7212], ["O", "8c", 0.1948, 0.5635, 0.3398]]}}, "values": {"volume_Å3_per_atom": 12.7, "density_g_per_cm3": 4.59, "formation_energy_eV_per_atom": -1.517, "band_gap_eV": 0.38, "least_direct_gap_eV": 0.4, "magnetic_order": "antiferromagnetic", "net_spin_moment_μB_per_formula_unit": 0.0, "largest_atomic_spin_moment_μB": 4.06}, "notes_on_the_results": {"notes": ["Relaxed MnGeO₃: space group Pbca, 80 atoms in the primitive cell, 12.70 Å³ per atom, 4.59 g/cm³", "Neighbours: Mn1 has 6 O at 2.11 to 2.33 Å [MnO₆ octahedron, uneven bonds, angles 79 to 102°]. Mn2 has 6 O at 2.05 to 2.56 Å [MnO₆ octahedron, uneven bonds, angles 71 to 109°]. Ge1 and Ge2 have 4 O at 1.75 to 1.83 Å [GeO₄ tetrahedron, angles 96 to 118°]. O1 and O6 have 1 Ge at 1.77 to 1.78 Å and 3 Mn at 2.15 to 2.33 Å. O2 and O4 have 1 Ge at 1.75 to 1.76 Å and 2 Mn at 2.05 to 2.14 Å. O3 and O5 have 2 Ge at 1.79 to 1.83 Å (122 to 129° apart) and 1 Mn at 2.43 to 2.56 Å. The shortest Mn–Ge distance is 3.03 Å, Mn–Mn 3.07 Å and Ge–Ge 3.20 Å.", "Formation energy: −1.517 eV per atom, from α-Mn (space group I-43m, taken as ferrimagnetic, unlike the real metal), Ge (space group Fd-3m) and O₂ molecules.", "Magnetism: antiferromagnetic, with no net moment. Spins are opposed in all of the Mn1–Mn2 pairs at 3.07 Å and in all at 3.18 Å. The moments within atomic spheres, whose radii are about 0.4 of each atom's shortest bond and so grow with it, are Mn1 ±4.06, Mn2 ±3.97 μB.", "This is the lowest state found from 83 collinear starts. On the structure relaxed from parallel spins, rougher runs with fewer k-points give the states these energies in meV per Mn, by the share of pairs that are opposed: this order (all of Mn1–Mn2 at 3.15 Å, none of Mn1–Mn1 at 3.35 Å, all of Mn2–Mn2 at 5.02 Å and none of Mn1–Mn2 at 5.11 Å), −32; all of Mn1–Mn2 at 3.15 Å, all of Mn1–Mn1 at 3.35 Å, all of Mn2–Mn2 at 5.02 Å and all of Mn1–Mn2 at 5.11 Å, −32; all of Mn1–Mn2 at 3.15 Å, none of Mn1–Mn1 at 3.35 Å, all of Mn2–Mn2 at 5.02 Å and all of Mn1–Mn2 at 5.11 Å, −32; parallel, 0. With each relaxed and with the full k-points, this state lies 37 meV per Mn below parallel spins. The list leaves out further states, from −32 up.", "Band gap (PBE): 0.38 eV, indirect, from the zone-boundary point k = (0, 0, 0.5) to Γ. The least direct gap is 0.40 eV, at Γ. Here k is in the reciprocal axes of the conventional cell."]}, "run_times": {"this_calculation": ["The learned potential PET-OMat, first guess at the structure, which DFT may not use (80 atoms): 13 s on 4 vCPUs (AMD EPYC).", "PBE single point, 90 runs (spin-polarised): from 16 s (80 atoms, 12 k-points, light settings) to 5.7 min (80 atoms, 40 k-points) on 16 vCPUs, summing to 1.8 h.", "PBE relaxation, 4 runs (80 atoms, 24 k-points, spin-polarised): from 84 s (5 steps) to 2.7 min (6 steps) on 16 vCPUs (AMD EPYC), summing to 8.2 min.", "PBE single point with band energies, 2 runs (80 atoms, 40 k-points, spin-polarised): 3.9 min (bands at 44 k-points) and 20 min (bands at 8 k-points) on 16 vCPUs.", "Together these used 37 vCPU-hours."]}}